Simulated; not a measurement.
{"formula": "Cs2AgI", "space_group": "Cmcm", "property": "orbital make-up of the electronic states", "method": {"name": "r²SCAN+rVV10, with Löwdin's projections of the states", "program": "our DFT code", "known_error": "In our tests on 61 crystals, our DFT code and VASP agreed within 0.05 eV on a centre and 1 point on a share nine times in ten, but another choice of orbitals often changes a share by 10 to 60% of itself, and typically moves a centre by 0.1 eV, or by 0.3 for an early metal's d and 0.7 for a metal's p."}, "notes": ["Our DFT code projects the states on free atoms' orbitals, made orthogonal by Löwdin's method, and our own script averages over energy, so counts and shares are approximate.", "A shell's centre is the mean energy of the middle 80% of its filled states, over all its element's atoms, and its marks are the means around their 10% and 90% points. Its count includes its share of the bonds, so a formally empty shell has one too.", "Energies are from the Fermi level, and states are counted down to −12 eV, or −17 for Cs 5p and I 5p. A shell may have gaps between its marks, so its centre is a mean and needn't be a level. Weight in a distant band can pull a mark far out, and the centre too.", "Densities of states are of both spins, and are converged to about 5%, except beside narrow peaks and in dips. Those at the Fermi level are averaged over about 0.1 eV, so beside a steep edge they take in its tail.", "The empty d shell of Cs isn't projected on, though those of Ca, Sr and Ba are. So the other atoms' figures take in part of that weight, and can read up to about a fifth higher than they would beside one of those three.", "These states are calculated without spin–orbit coupling, which would split Cs 5p and I 5p.", "The remaining notes are on the crystal's structure and ground state.", "r²SCAN+rVV10 puts Cu's and Ag's filled d levels too high, so such a compound's gap is typically 0.6 to 1.1 eV too narrow, and can close."], "caution": "Some of these results are doubtful; see the notes after them.", "structure": {"cell": {"a": 5.436, "b": 28.615, "c": 5.156}, "sites": [["Cs", "4c", 0, 0.0604, 0.25], ["Cs", "4c", 0, 0.3247, 0.25], ["Ag", "4c", 0, 0.4774, 0.25], ["I", "4c", 0, 0.1913, 0.25]], "relaxed_in": "r²SCAN+rVV10", "starting_structure": "a calculated one from the Alexandria database"}, "values": {"filled_shells": {"Cs 5p": {"electrons_per_atom": 6.0, "centre_eV": -10.43, "lower_mark_eV": -10.6, "upper_mark_eV": -10.3}, "Ag 4d": {"electrons_per_atom": 10.0, "centre_eV": -4.36, "lower_mark_eV": -4.9, "upper_mark_eV": -3.8}, "I 5p": {"electrons_per_atom": 5.7, "centre_eV": -3.96, "lower_mark_eV": -4.3, "upper_mark_eV": -3.7}}, "states_at_the_fermi_level_per_eV_per_atom": 0.11, "mean_states_per_eV_per_atom_in_ranges_from_the_fermi_level": {"−1.5 to 0 eV": 0.15, "−0.3 to 0 eV": 0.087, "0 to 0.3 eV": 0.12, "0 to 1.5 eV": 0.39}, "shares_at_the_fermi_level_percent": {"I 5p": 2, "Ag 4d": 1, "the rest": 97}, "states_at_the_fermi_level_per_eV_per_atom_of_its_element": {"Ag 4d": 0.003, "I 5p": 0.009}}, "ground_state": {"method": "r²SCAN+rVV10", "program": "our DFT code", "energy_above_hull_meV_per_atom": 91, "magnetic_order": "none"}, "notes_on_the_results": {"notes": ["Within 1.5 eV of the Fermi level the density of states, per eV and atom and averaged over about 0.1 eV, is highest (1.22) at the upper end of that range. Within 1.5 eV of the Fermi level it is lowest (0.085) at −0.05 eV.", "The rest of the states lies in shells that aren't named, such as most elements' outer s, or in no orbital, as between the atoms. At the Fermi level it is so large that the named shells are a poor description. Most metals' empty p shells aren't projected on, so their neighbours' counts and shares take in part of that weight."]}, "run_times": {"this_property": ["Our DFT code, r²SCAN+rVV10 single point with density of states (8 atoms, 7×7×7 k-mesh, 1,872-point k-mesh for the density of states): 80 s on 16 vCPUs (Intel Xeon)."]}}